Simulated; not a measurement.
{"material": "amorphous SiO₂/largely crystalline HfO₂ with an oxide layer of 75% Sr and 25% Nd", "family": "dipole layers between amorphous silica and largely crystalline hafnia", "design": {"dopant": "Nd", "codopant": "Sr", "share": 75}, "added_cations_1e14_per_cm2": {"Nd": 1.81, "Sr": 5.44}, "method": "Learned potentials made this structure. NEP89 quenched the two films, and PET-MAD relaxed them, and then, with every mass set to 25 u, melted the middle of the stack at 5000 K, held it at 3200 K for 4.5 ps, cooled it to 1400 K in 9 ps and then to 100 K, and relaxed it. r²SCAN in our DFT code at 500 eV (PAW, Γ point, dipole correction) then relaxed it for up to 12 steps, towards 0.12 eV/Å. Atoms tagged 0 stayed where the potentials put them, and those tagged 2 moved as one body. The undoped stacks' and crystalline oxides' values were calculated beforehand in our DFT code, with the same PAW files. A threshold shift is the vacuum step of a blank, which is the same stack with a layer of HfO₂, less this stack's. The learned potential is poor for open 4f shells, so it melted La in place of Nd, and only the DFT relaxation tells the two apart. There Nd is trivalent, with its 4f electrons held in the core, so their levels are left out of the gap.", "check_against_measurements": "This method missed its check: for six elements, differences between mean shifts were 0.32 V off, where 0.25 was allowed and predicting no change gives 0.44. That supports a large change's direction, and not its size. The other quantities are unchecked. No measured shift was compared for Nd. Measured with Sr alone, in other stacks: the most negative of five caps of unknown dose (Kirsch et al., Applied Physics Letters, 2008), whose shifts were 0.25 to 0.6 V in size (Sivasubramani et al., VLSI Symposium 2007).", "limits": "There is no silicon channel, gate metal or fixed charge, and the layer was put at the interface by hand. The potentials have no explicit long-range electrostatics. PET-MAD's energies favour large dipoles more than r²SCAN's do, so it probably exaggerates differences between layers. The slab's free faces can set its gap. The melt's height is fixed by an assumed volume for each oxide, which the added thickness mostly repeats.", "note": "This is one small glass. Its step scatters from glass to glass by 0.6 to 1.2 V, depending on the layer, so only the mean of many is a prediction. A state's shares are as our DFT code divides it among the atoms, and another division would give other shares.", "caution": "Some of these results are doubtful; see the notes after them.", "zero_of_the_shifts": "The blank only adds HfO₂ to HfO₂, which should shift nothing, yet its vacuum step lies 0.26 ± 0.05 V from that of the stack with no layer, for an unknown cause. So the zero of these shifts is unsure by about that much, and those from the blank were mostly more negative than the measured ones.", "threshold_shift_of_all_cells_V": {"mean": -0.955, "standard_error": 0.083, "cells": 128, "mean_from_the_stack_with_no_layer": -0.69}, "r2SCAN": {"vacuum_step_hafnia_less_silica_eV": -0.79, "slab_gap_eV": 4.129, "highest_filled_state_shares": {"O": 0.96, "Si": 0.03, "Hf": 0.0, "Sr": 0.01, "Nd": 0.0}, "lowest_empty_state_shares": {"O": 0.42, "Si": 0.0, "Hf": 0.55, "Sr": 0.03, "Nd": 0.01}, "threshold_shift_V": -0.575, "largest_force_left_eV_per_angstrom": 0.119, "dopants": {"Nd": {"effective_coordination_number": 4.26, "oxygen_bond_angstrom": 2.337, "share_of_its_oxygens_on_Si": 0.12, "share_of_its_oxygens_on_Hf": 0.75}, "Sr": {"effective_coordination_number": 5.78, "oxygen_bond_angstrom": 2.603, "share_of_its_oxygens_on_Si": 0.44, "share_of_its_oxygens_on_Hf": 0.62}}, "Si_O_Si_bridges": 42, "oxygens_on_one_Si": 12, "O_O_bonds": 0}, "structure_from_the_learned_potentials": {"cell_angstrom": [10.5, 10.5, 29.0], "elements": "O O O O O Si Si O Si Si Si Si O O O O O O Si O O O Si O Si Si O Si Si O O O O O O Si O O O O Si O O O O Si Si Si O O O Si Si Si O O O O O O O Si O O O Si O O Si Si O O Hf O O O Hf Hf O O O O Hf O O Hf O O Hf O Hf O O O Hf O O O O O Hf Hf O O O O O O O Hf O O O O O O O Hf Hf Hf Hf O O O O O Hf O O Hf Hf O O Hf Hf O O Hf Hf O Hf Hf O O O O Sr Sr O O O O O Sr O Sr Sr O Sr Nd Nd", "tags": "00011101110100101100001110110011101000110001010010101100001001111000111112211211212111211122221112222112222221121112112221112222221211211211122111111111111111111", "positions_angstrom": [[0.65, 7.372, 8.533], [7.923, 1.244, 8.762], [8.606, 9.774, 5.749], [8.794, 5.01, 12.818], [3.13, 0.053, 10.883], [7.683, 7.173, 9.841], [7.054, 9.508, 6.191], [3.952, 6.722, 12.852], [7.808, 2.878, 9.119], [3.018, 7.492, 11.719], [3.577, 5.791, 7.124], [7.003, 8.979, 11.916], [9.646, 9.429, 8.056], [1.666, 3.479, 5.197], [9.211, 7.733, 10.122], [0.365, 2.667, 7.295], [0.557, 5.482, 14.099], [1.712, 3.792, 10.305], [6.63, 6.561, 6.927], [2.725, 1.775, 6.818], [2.504, 6.864, 6.524], [7.392, 6.573, 8.371], [1.399, 3.079, 11.736], [9.55, 3.558, 14.985], [5.404, 3.261, 11.052], [6.426, 0.661, 8.499], [5.399, 0.182, 9.673], [7.96, 4.557, 11.498], [10.016, 9.482, 6.488], [9.395, 3.806, 5.424], [8.637, 3.52, 10.39], [7.505, 5.868, 10.737], [3.985, 8.256, 10.61], [0.58, 0.2, 6.305], [4.3, 4.361, 10.585], [1.262, 1.297, 7.308], [8.175, 3.65, 7.737], [7.003, 2.709, 5.498], [6.255, 2.978, 9.655], [0.016, 9.106, 19.856], [0.353, 3.848, 6.148], [1.536, 0.612, 8.737], [5.041, 6.431, 7.215], [2.454, 3.602, 12.853], [3.737, 4.37, 6.378], [8.17, 9.574, 15.656], [5.783, 1.675, 5.807], [3.136, 2.977, 5.813], [4.908, 2.028, 11.91], [4.432, 2.27, 5.08], [9.052, 0.436, 15.353], [7.929, 3.869, 6.15], [2.862, 4.939, 10.083], [1.629, 0.283, 10.318], [6.676, 9.743, 7.764], [6.801, 7.912, 6.022], [5.627, 1.62, 7.441], [6.175, 0.134, 5.365], [8.538, 7.331, 18.379], [0.434, 5.36, 6.765], [0.163, 8.031, 6.072], [10.313, 8.555, 9.251], [0.598, 9.49, 10.354], [2.358, 6.187, 10.968], [6.779, 8.4, 10.357], [0.928, 6.899, 6.978], [2.892, 5.455, 8.555], [7.207, 5.324, 6.04], [4.568, 9.788, 10.737], [10.048, 4.312, 13.626], [1.238, 1.468, 11.372], [1.465, 1.834, 15.463], [9.958, 2.001, 16.228], [1.494, 0.097, 21.907], [10.238, 8.202, 23.917], [1.61, 7.354, 17.904], [2.71, 5.663, 14.031], [3.241, 1.513, 22.391], [5.488, 9.74, 12.12], [10.202, 2.055, 20.298], [6.742, 0.144, 23.862], [3.46, 8.998, 19.695], [10.239, 6.762, 22.394], [4.705, 0.846, 17.931], [0.733, 2.031, 17.914], [8.164, 9.149, 19.033], [4.989, 7.876, 22.104], [10.434, 6.501, 20.308], [0.611, 0.431, 19.382], [5.076, 5.673, 18.25], [4.99, 9.35, 23.492], [8.501, 5.348, 21.908], [3.24, 0.144, 23.864], [8.487, 7.874, 22.106], [2.761, 8.522, 16.724], [3.273, 1.474, 20.263], [2.564, 7.245, 15.259], [6.736, 8.202, 23.92], [4.99, 2.628, 22.1], [6.742, 5.393, 23.863], [4.99, 4.099, 23.491], [8.306, 2.293, 19.333], [8.138, 10.094, 12.104], [10.243, 5.393, 23.867], [3.24, 5.394, 23.865], [3.241, 8.204, 23.918], [8.501, 0.096, 21.908], [1.492, 5.346, 21.908], [10.242, 0.142, 23.865], [5.393, 10.438, 16.294], [7.389, 4.045, 19.602], [8.49, 2.625, 22.105], [3.23, 6.558, 20.238], [6.7, 6.702, 20.272], [9.189, 0.355, 18.706], [1.49, 7.875, 22.107], [3.454, 10.272, 15.71], [1.542, 7.761, 19.784], [3.239, 6.764, 22.393], [6.738, 6.764, 22.394], [1.49, 9.349, 23.493], [3.331, 3.242, 17.743], [6.63, 1.444, 20.138], [8.335, 2.461, 17.356], [4.995, 0.101, 21.907], [10.242, 2.952, 23.915], [8.491, 9.348, 23.493], [6.738, 2.954, 23.916], [1.493, 2.625, 22.104], [1.493, 4.098, 23.492], [8.519, 5.741, 19.733], [3.242, 2.953, 23.917], [4.663, 8.358, 17.231], [4.701, 0.097, 19.806], [6.739, 1.515, 22.392], [7.458, 9.661, 17.16], [5.387, 1.653, 15.298], [8.494, 4.098, 23.492], [4.968, 7.336, 19.247], [7.157, 5.504, 15.904], [2.593, 1.538, 17.074], [10.242, 1.512, 22.391], [4.991, 5.349, 21.906], [9.67, 4.782, 18.383], [1.848, 8.252, 12.469], [4.197, 4.911, 14.983], [1.251, 4.084, 19.484], [4.947, 3.832, 19.911], [7.348, 7.724, 12.828], [1.834, 10.223, 17.871], [10.471, 3.258, 12.482], [6.226, 9.154, 19.502], [9.028, 8.256, 15.349], [6.939, 1.328, 13.288], [6.726, 9.683, 14.849], [9.918, 8.309, 12.831], [3.278, 1.336, 13.593], [6.613, 3.84, 12.066], [5.868, 7.021, 14.494], [5.492, 4.026, 16.576], [9.216, 6.013, 16.392]]}, "structure_after_r2SCAN": {"cell_angstrom": [10.5, 10.5, 29.0], "elements": "O O O O O Si Si O Si Si Si Si O O O O O O Si O O O Si O Si Si O Si Si O O O O O O Si O O O O Si O O O O Si Si Si O O O Si Si Si O O O O O O O Si O O O Si O O Si Si O O Hf O O O Hf Hf O O O O Hf O O Hf O O Hf O Hf O O O Hf O O O O O Hf Hf O O O O O O O Hf O O O O O O O Hf Hf Hf Hf O O O O O Hf O O Hf Hf O O Hf Hf O O Hf Hf O Hf Hf O O O O Sr Sr O O O O O Sr O Sr Sr O Sr Nd Nd", "tags": "00011101110100101100001110110011101000110001010010101100001001111000111112211211212111211122221112222112222221121112112221112222221211211211122111111111111111111", "positions_angstrom": [[0.65, 7.372, 8.533], [7.923, 1.244, 8.762], [8.606, 9.774, 5.749], [8.779, 4.95, 12.775], [3.145, -0.022, 10.809], [7.656, 7.151, 9.848], [7.054, 9.508, 6.191], [3.977, 6.676, 12.761], [7.791, 2.873, 9.108], [3.036, 7.464, 11.666], [3.577, 5.791, 7.124], [6.991, 8.937, 11.89], [9.646, 9.429, 8.056], [1.666, 3.479, 5.197], [9.189, 7.702, 10.114], [0.365, 2.667, 7.295], [0.541, 5.312, 14.053], [1.716, 3.724, 10.218], [6.63, 6.561, 6.927], [2.725, 1.775, 6.818], [2.504, 6.864, 6.524], [7.392, 6.573, 8.371], [1.399, 3.002, 11.644], [9.503, 3.345, 14.816], [5.376, 3.229, 11.023], [6.426, 0.661, 8.499], [5.403, 0.165, 9.657], [7.915, 4.531, 11.474], [10.016, 9.482, 6.488], [9.395, 3.806, 5.424], [8.61, 3.505, 10.374], [7.445, 5.831, 10.71], [3.991, 8.181, 10.511], [0.58, 0.2, 6.305], [4.281, 4.338, 10.564], [1.262, 1.297, 7.308], [8.175, 3.65, 7.737], [7.003, 2.709, 5.498], [6.233, 2.967, 9.623], [-0.045, 8.709, 19.575], [0.353, 3.848, 6.148], [1.536, 0.612, 8.737], [5.041, 6.431, 7.215], [2.449, 3.504, 12.758], [3.737, 4.37, 6.378], [8.138, 9.366, 15.506], [5.783, 1.675, 5.807], [3.136, 2.977, 5.813], [4.895, 1.97, 11.842], [4.432, 2.27, 5.08], [9.094, 0.166, 15.177], [7.929, 3.869, 6.15], [2.842, 4.904, 10.069], [1.636, 0.211, 10.292], [6.676, 9.743, 7.764], [6.801, 7.912, 6.022], [5.627, 1.62, 7.441], [6.175, 0.134, 5.365], [8.39, 6.984, 18.126], [0.434, 5.36, 6.765], [0.163, 8.031, 6.072], [10.281, 8.531, 9.245], [0.576, 9.455, 10.333], [2.312, 6.123, 10.994], [6.746, 8.385, 10.318], [0.928, 6.899, 6.978], [2.892, 5.455, 8.555], [7.207, 5.324, 6.04], [4.584, 9.708, 10.673], [10.025, 4.182, 13.522], [1.264, 1.385, 11.353], [1.432, 1.607, 15.235], [9.932, 1.771, 16.036], [1.279, -0.396, 21.576], [10.024, 7.709, 23.586], [1.401, 6.999, 17.544], [2.717, 5.497, 13.842], [3.026, 1.021, 22.06], [5.461, 9.67, 12.08], [10.045, 1.646, 20.007], [6.528, -0.349, 23.531], [3.305, 8.519, 19.207], [10.024, 6.269, 22.063], [4.611, 0.494, 17.703], [0.694, 1.708, 17.703], [8.055, 8.785, 18.831], [4.775, 7.384, 21.773], [10.239, 6.041, 19.983], [0.617, 0.038, 19.163], [4.956, 5.285, 17.923], [4.776, 8.857, 23.161], [8.287, 4.855, 21.577], [3.026, -0.348, 23.533], [8.273, 7.381, 21.775], [2.698, 8.252, 16.541], [2.932, 0.873, 19.903], [2.468, 7.062, 15.036], [6.522, 7.71, 23.589], [4.775, 2.135, 21.769], [6.527, 4.9, 23.532], [4.776, 3.607, 23.16], [8.162, 1.79, 19.069], [8.119, 10.062, 12.03], [10.029, 4.9, 23.536], [3.026, 4.902, 23.534], [3.027, 7.711, 23.587], [8.287, -0.396, 21.577], [1.278, 4.854, 21.577], [10.028, -0.351, 23.534], [5.329, 10.157, 16.051], [7.266, 3.582, 19.224], [8.276, 2.132, 21.774], [3.046, 6.104, 19.908], [6.51, 6.204, 19.956], [9.126, -0.059, 18.488], [1.275, 7.382, 21.776], [3.397, 9.998, 15.478], [1.343, 7.262, 19.438], [3.024, 6.272, 22.062], [6.523, 6.271, 22.063], [1.276, 8.857, 23.162], [3.321, 2.899, 17.518], [6.444, 0.968, 19.846], [8.262, 2.043, 17.115], [4.781, -0.392, 21.576], [10.028, 2.46, 23.584], [8.276, 8.856, 23.162], [6.524, 2.461, 23.586], [1.279, 2.132, 21.773], [1.278, 3.606, 23.162], [8.339, 5.297, 19.367], [3.028, 2.46, 23.586], [4.649, 8.018, 16.9], [4.545, -0.382, 19.49], [6.525, 1.022, 22.061], [7.356, 9.391, 16.974], [5.312, 1.44, 15.145], [8.279, 3.606, 23.161], [4.835, 6.913, 18.93], [7.16, 5.212, 15.694], [2.543, 1.231, 16.842], [10.027, 1.019, 22.06], [4.777, 4.857, 21.575], [9.561, 4.453, 17.999], [1.908, 8.32, 12.373], [4.209, 4.764, 14.773], [1.092, 3.7, 19.21], [4.832, 3.402, 19.558], [7.378, 7.657, 12.738], [1.702, 9.898, 17.549], [10.452, 3.213, 12.317], [6.085, 8.71, 19.266], [8.968, 8.024, 15.218], [6.938, 1.282, 13.222], [6.738, 9.551, 14.641], [9.937, 8.306, 12.791], [3.223, 1.092, 13.406], [6.568, 3.817, 12.044], [5.898, 6.816, 14.401], [5.488, 3.761, 16.269], [9.222, 5.82, 16.16]]}, "notes_on_the_results": {"known_limit": "Where our DFT code holds a lanthanide's 4f shell in the core, it uses pslibrary's PAW files with an added f projector. That projector was set by agreement with VASP, so a repeat in VASP isn't wholly independent. "}, "run_times": ["melt and quench of 2 cells with the learned potential PET-MAD, 64 runs (161 atoms): 1,930 to 5,712 s each on 4 vCPUs (AMD EPYC, Intel Xeon).", "r²SCAN relaxation in our DFT code, 128 runs (161 atoms): 146 to 1,354 s each on 16 vCPUs (AMD EPYC, Intel Xeon).", "HSE06 single point in our DFT code, 4 runs (161 atoms): 535 to 1,103 s each on 16 vCPUs (AMD EPYC, Intel Xeon)."]}